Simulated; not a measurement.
{"formula": "VGaAsO", "space_group": "P4/nmm", "property": "band gap", "method": {"name": "HSE06, without phonons or spin–orbit coupling", "program": "dft", "known_error": "In our tests HSE06 left no gap in two magnets that are measured to have one of about 1 eV or more."}, "notes": ["The calculation keeps the crystal's symmetry, so it could miss a gap that needs orbitals or charges to order, or atoms to pair.", "The remaining notes are on the crystal's structure and ground state.", "r²SCAN can give a metal moments that are too large, or that the real one lacks, and can choose the wrong order."], "caution": "The crystal's structure or ground state is in some doubt; see the notes after the results.", "structure": {"origin_choice": 2, "cell": {"a": 4.105, "c": 8.451}, "sites": [["V", "2c", 0.25, 0.25, 0.5255], ["Ga", "2a", 0.75, 0.25, 0], ["As", "2c", 0.25, 0.25, 0.8294], ["O", "2b", 0.75, 0.25, 0.5]], "relaxed_in": "r²SCAN", "starting_structure": "a calculated one from the Open Quantum Materials Database"}, "values": {"band_gap_eV": 0.0}, "ground_state": {"method": "r²SCAN", "program": "dft", "energy_above_hull_meV_per_atom": 341, "band_gap_eV": 0.0, "magnetic_order": "antiferromagnetic"}, "notes_on_the_results": {"notes": ["The remaining notes are on the crystal's structure and ground state.", "The crystal's relaxation moved far from the starting structure.", "In its magnetic order, a distortion strains the crystal by up to 0.4%, which is averaged out in the structure that is given."]}, "run_times": {"this_property": ["HSE06 single point with band energies (16 atoms, 64 k-points, bands at 8 k-points, spin-polarised): 71 s on 16 vCPUs (AMD EPYC).", "HSE06 single point with band energies (16 atoms, 64 k-points, bands at 8 k-points, spin-polarised): 64 s on 32 vCPUs (AMD EPYC).", "PBEsol+U single point, 2 runs (16 atoms, 8 k-points, spin-polarised): 8 to 9 s each on 4 vCPUs (AMD EPYC).", "PBEsol+U search for the lowest filling of the orbitals (16 atoms, 8 k-points, spin-polarised, light settings): 62 s on 4 vCPUs (AMD EPYC).", "Together these used 58 vCPU-minutes."]}}